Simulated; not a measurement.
{"formula": "C4HCl2NO2", "space_group": "P2_1/c", "property": "spin–orbit splittings at the band edges", "method": {"name": "r²SCAN with spin–orbit coupling", "program": "dft", "known_error": "In our tests on 11 semiconductors with no atom heavier than tellurium, r²SCAN's split-off energies were typically 5% under the measured ones (in Carrier and Wei, arXiv:cond-mat/0403409), while its gaps are usually too narrow, and its spin splittings have had only one test against measurement (Sakano et al., arXiv:1205.3005)."}, "notes": ["The bands, and so the gap, were made self-consistent with spin–orbit coupling, with no atom moved.", "The crystal has an inversion, which with time reversal keeps every level twofold, so no band's spins are split.", "Coordinates of k are in the reciprocal axes of the conventional cell.", "The remaining notes are on the crystal's structure and ground state.", "In a crystal of molecules, the gap in r²SCAN+rVV10 was typically 35 to 45% narrower than by G₀W₀ in our tests."], "structure": {"cell": {"a": 6.992, "b": 8.007, "c": 10.065, "beta": 98.92}, "sites": [["C", "4e", 0.1114, 0.2317, 0.3625], ["C", "4e", 0.2309, 0.1799, 0.978], ["C", "4e", 0.2629, 0.0347, 0.5041], ["C", "4e", 0.3208, 0.2036, 0.5613], ["H", "4e", 0.0784, 0.5276, 0.8209], ["O", "4e", 0.011, 0.2076, 0.7656], ["O", "4e", 0.3131, 0.6001, 0.0509], ["N", "4e", 0.1379, 0.0637, 0.3859], ["Cl", "4e", 0.243, 0.5294, 0.4881], ["Cl", "4e", 0.4746, 0.228, 0.7056]], "relaxed_in": "r²SCAN+rVV10", "starting_structure": "a measured one from the Crystallography Open Database"}, "values": {"r²SCAN_gap_without_the_coupling_eV": 2.37, "r²SCAN_gap_with_the_coupling_eV": 2.37, "valence_top_at": "zone-boundary point k = (0.5, 0, 0)", "conduction_bottom_at": "near k = (0.5, 0.33, 0)", "valence_spin_splitting_meV": 0, "valence_spin_splitting_coefficient_α_eV_Å": 0, "conduction_spin_splitting_meV": 0, "conduction_spin_splitting_coefficient_α_eV_Å": 0}, "ground_state": {"method": "r²SCAN+rVV10", "program": "dft", "energy_above_hull_meV_per_atom": 174, "magnetic_order": "none"}, "notes_on_the_results": {"notes": ["Without the coupling, neither edge is a threefold level that lies clear of the other bands, so no split-off energy is given.", "The remaining notes are on the crystal's structure and ground state.", "Its volume ends 7% smaller than in the measured structure from which it began. The calculation leaves out thermal and zero-point expansion."]}, "run_times": {"this_property": ["r²SCAN single point, 2 runs (40 atoms): 7 s (24 k-points) and 13 s (72 k-points) on 16 vCPUs (AMD EPYC).", "r²SCAN single point with band energies, 2 runs (40 atoms, 24 k-points): 12 s (bands at 33 k-points) and 20 s (bands at 52 k-points) on 16 vCPUs (AMD EPYC).", "r²SCAN+SOC single point with band energies (40 atoms, 24 k-points, with a search for the band edges over many further k-points): 25 s on 16 vCPUs (AMD EPYC).", "Together these used 21 vCPU-minutes."]}}